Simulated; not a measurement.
{"formula": "Ba2ZnSb2", "space_group": "Ibam", "property": "point defect", "of": {"defect": "Zn vacancy"}, "method": {"name": "r²SCAN+rVV10 supercell at one k-point, searched from several starting structures in PBEsol, corrected for its size, and set against HSE06's band edges", "program": "VASP 6.6.1, with our DFT code for the band edges and the permittivity, and pydefect 0.10.1 for the correction", "known_error": "This sort of defect wasn't checked systematically, but donors' levels deeper than 0.1 eV were 0.4 eV from measured ones on average, and anion vacancies' 0.6 eV; formation energies were 0.5 eV off for Schottky and Frenkel pairs, nearly all in halides, and a like calculation of neutral oxygen vacancies was 0.8 eV off."}, "notes": ["Charges from +4 to −2 were calculated, in a supercell of 50 atoms whose images lie 13.1 Å apart. There, at one mean-value k-point, away from Γ, VASP relaxed 16 defect structures with PBEsol, and then, with r²SCAN+rVV10, the best at each charge that the defect held. A relaxation stops, often at its first step in the second functional, once it is predicted to gain under 4 meV more in the first or 8 meV in the second, and that gain is counted. One that runs out of steps may have up to 50 meV left. The size correction (after Kumagai and Oba) uses a static permittivity of 16 to 23 by axis.", "At a charge of 0 or above, the vacancy's holes can bond the anions around it in many ways. So further starting structures brought those anions together, or moved one towards the empty site. The most promising new structures, if any, were also relaxed in r²SCAN+rVV10, and count where it finds them clearly lower. A still lower one isn't ruled out.", "The remaining notes are on the crystal's structure and ground state.", "Without spin–orbit coupling, a narrow gap in r²SCAN+rVV10 of a compound of Sb, Te, Hg or Tl can be too wide as well as too narrow.", "With spin–orbit coupling a gap in r²SCAN+rVV10 is usually too narrow, so it needn't be nearer the real one than the gap without."], "caution": "Some of these results are doubtful; see the notes after them.", "values": {"host_band_gap_eV": 0.8, "stable_charges": [0, -1, -2], "transition_levels": [{"charges": "0/-1", "above_valence_band_eV": 0.02, "below_conduction_band_eV": 0.78, "kind": "shallow acceptor"}, {"charges": "-1/-2", "above_valence_band_eV": 0.07, "below_conduction_band_eV": 0.72, "kind": "shallow acceptor"}], "formation_energy_with_fermi_level_at_valence_band_top_eV": {"0": 1.0, "-1": 1.02, "-2": 1.1}, "formation_energy_with_fermi_level_in_mid_gap_eV": 0.3, "growth_for_these_energies": {"favours_the_defect": "most", "chemical_potentials_from_elements_at_0_K_eV": {"Zn": -0.48}, "in_equilibrium_with": ["solid Ba₅Sb₄ from the Materials Project", "solid Ba₃Sb₄ (structure by analogy)"]}, "opposite_growth": {"chemical_potentials_from_elements_at_0_K_eV": {"Zn": -0.07}, "in_equilibrium_with": ["solid BaZn₁₃ from the Materials Project", "solid BaZn₂Sb₂ from the Materials Project"], "adds_to_formation_energy_eV": 0.41}}, "structure": {"cell": {"a": 7.197, "b": 14.161, "c": 6.966}, "sites": [["Ba", "8j", 0.2038, 0.3632, 0], ["Zn", "4a", 0, 0, 0.25], ["Sb", "8j", 0.2054, 0.1104, 0]], "relaxed_in": "r²SCAN+rVV10", "starting_structure": "a measured one from the Crystallography Open Database"}, "ground_state": {"method": "r²SCAN+rVV10", "program": "our DFT code", "energy_above_hull_meV_per_atom": 0, "magnetic_order": "none"}, "notes_on_the_results": {"notes": ["Aligned by the mean electrostatic potential, HSE06's valence-band top lies 0.15 eV below r²SCAN+rVV10's, and its conduction-band bottom 0.16 eV above r²SCAN+rVV10's, whose gap is 0.48 eV with the supercell's settings. These values leave out spin–orbit coupling, which narrows the ground state's gap by 0.20 eV. Unless it is said below, a deep level stays put while those edges move, so its depth changes by that edge's shift.", "The level (0/−1) is shallow: no deeper state of its hole was found by a search that began in PBEsol, and a hydrogen-like model with a calculated band mass of 0.47 free-electron masses binds it by roughly 0.019 eV. The level (−1/−2) is shallow: no deeper state of its hole was found by a search that began in PBEsol, and a hydrogen-like model with a calculated band mass of 0.47 free-electron masses binds it by roughly 0.075 eV.", "At a charge of −2, its 4 nearest Sb (at first 2.77 Å away) move about 0.2 Å outwards, and its 4 nearest Ba (at first 3.37 Å away) move about 0.25 Å inwards.", "With the Fermi level at the valence-band top, the formation energy is 3.13 eV at a charge of +4, 2.77 eV at +3 and 2.64 eV at +2. By these runs those charges are never stable, and in a larger cell the defect may not keep them.", "With the Fermi level less than 0.25 eV below the conduction-band bottom its energy is below zero, so it would form until it had pushed the Fermi level back."]}, "run_times": {"this_property": ["Our DFT code, r²SCAN single point, 2 runs (10 atoms): 12 s (32 k-points) and 15 s (128 k-points) on 4 vCPUs (AMD EPYC).", "Our DFT code, r²SCAN single point with band energies (10 atoms, 72 k-points, bands at 80 k-points): 10 s on 16 vCPUs (AMD EPYC).", "Our DFT code, r²SCAN single point with band energies, 2 runs (10 atoms): 9 s (48 k-points, bands at 4 k-points) and 18 s (72 k-points, bands at 22 k-points) on 4 vCPUs.", "Our DFT code, HSE06 single point with band energies (10 atoms, 48 k-points, bands at 2 k-points): 3.6 min on 16 vCPUs (AMD EPYC).", "Our DFT code, r²SCAN DFPT Γ-point phonons, permittivity and Born charges with their ground state (10 atoms, 128 k-points, further k-points of its own for the field's response): 8.3 min on 4 vCPUs (Intel Xeon 6975P-C).", "pydefect, finite-size charge corrections, 13 runs: 2 to 3 s each on 4 vCPUs (AMD EPYC), summing to 33 s.", "Its runs, timed or not, include those on the perfect crystal, and any on an element, but not those behind its hull of competing phases."]}}